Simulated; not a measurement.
{"series": "Knocking the modifier's own atom off bare Mo(100), along the normal (4 in the cell, or 5.1 per nm²)", "what_changes": "the modifier, and with it the site", "about": "These values are gathered from the members' own records, and the series may have further members that aren't given here. A pair of members is compared in the methods that have both. The methods disagree on it if two put it in opposite orders, each by more than any stated margin, and it's otherwise too close to tell if one is within that margin. Signs are counted likewise. A percentage is null where the mean size is within the margin. Agreement between methods doesn't show that they're right.", "quantities": [{"quantity": "the least kick that takes it off, in eV", "methods_and_checks": ["Molecular dynamics in r²SCAN in VASP, on few k-points, with each threshold found to within 3%. Where surfaces are compared, each has one site, chosen for its few bonds to the host, and beside a foreign atom if any is. It needn't be the easiest site. A group's atoms all get the same velocity, and the threshold for a recoil of just one of them could be quite different. A sample was searched again in other functionals. Three thresholds in r²SCAN were checked against electron-beam damage. A threshold's largest part is the energy to free an atom, which was checked by 24 elements' cohesive energies, without zero-point or spin–orbit terms. In r²SCAN those are a mean of 0.36 eV (6%) off, and the differences between elements 0.51 eV (25%), of which 94% have the right sign. The three thresholds meet the marks that were set beforehand, but those differences miss theirs, of 20%, so a comparison between elemental solids is rough."], "members": [{"member": "added Cl: Cl from atom 56, with 2 bonds to Mo", "note": "Its own record lists doubts.", "r²SCAN": 4.76}, {"member": "added F: F from atom 26, with 2 bonds to Mo", "note": "Its own record lists doubts.", "r²SCAN": 5.83}, {"member": "added S: S from atom 36, with 5 bonds to Mo", "r²SCAN": 7.23}]}, {"quantity": "the frozen removal energy, in eV", "methods_and_checks": ["In VASP, on few k-points. The energy to take the kicked atoms far away with every atom frozen, theirs and the slab's, as single points on the r²SCAN structure. The slab and the free atoms are each neutral, and each the lowest that a few starting spins led to. The other methods start from r²SCAN's electronic states, and only rVV10 has long-range dispersion. Nothing relaxes, so it's more than a desorption energy. It can't be measured."], "members": [{"member": "added Cl: Cl from atom 56, with 2 bonds to Mo", "note": "Its own record lists doubts.", "r²SCAN": 4.64, "r²SCAN+rVV10": 4.8, "PBEsol": 4.83, "RPBE": 4.17}, {"member": "added F: F from atom 26, with 2 bonds to Mo", "note": "Its own record lists doubts.", "r²SCAN": 5.69, "r²SCAN+rVV10": 5.77, "PBEsol": 5.94, "RPBE": 5.24}, {"member": "added S: S from atom 36, with 5 bonds to Mo", "r²SCAN": 6.91, "r²SCAN+rVV10": 7.13, "PBEsol": 7.44, "RPBE": 6.18}], "agreement": {"margin": 0.1, "all methods": {"on_each_member's_sign": {"agree": 3, "disagree": 0}, "on_each_pair's_order": {"agree": 3, "disagree": 0}}, "r²SCAN+rVV10 against r²SCAN": {"on_each_member's_sign": {"agree": 3, "disagree": 0}, "on_each_pair's_order": {"agree": 3, "disagree": 0}, "mean_difference": 0.153, "mean_absolute_difference_as_percent_of_the_mean_size": 2.7, "mean_absolute_difference_in_changes_between_members_as_percent_of_their_mean_size": 6.2}, "PBEsol against r²SCAN": {"on_each_member's_sign": {"agree": 3, "disagree": 0}, "on_each_pair's_order": {"agree": 3, "disagree": 0}, "mean_difference": 0.323, "mean_absolute_difference_as_percent_of_the_mean_size": 5.6, "mean_absolute_difference_in_changes_between_members_as_percent_of_their_mean_size": 15.0}, "RPBE against r²SCAN": {"on_each_member's_sign": {"agree": 3, "disagree": 0}, "on_each_pair's_order": {"agree": 3, "disagree": 0}, "mean_difference": -0.55, "mean_absolute_difference_as_percent_of_the_mean_size": 9.6, "mean_absolute_difference_in_changes_between_members_as_percent_of_their_mean_size": 12.3}}}]}